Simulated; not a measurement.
{"formula": "RhO2", "space_group": "P4_2/mnm", "property": "electric field gradients and quadrupole couplings", "method": {"name": "r²SCAN", "program": "dft", "known_error": "In our tests on 74 crystals, none a known magnet or with a U, 83 quadrupole couplings lay typically 10% from the measured ones, but small ones can be far off, and in four salts with nearly degenerate d orbitals Fe's Mössbauer splittings were mostly 1.6 to 3 times too large."}, "notes": ["The gradients are for atoms at rest. Vzz is the tensor's principal value of largest size. A coupling is the size of eQVzz/h, for the isotope's tabulated quadrupole moment Q (Stone, IAEA, INDC(NDS)-0833, 2021).", "The gradients are those of the magnetic state, whose order, uneven filling of the orbitals or slight distortion can give a site a gradient or an asymmetry that the structure's symmetry forbids. Where it makes a site's atoms differ, the largest is given. An NQR line leaves out the hyperfine field of that order, which would split it.", "The remaining notes are on the crystal's structure and ground state.", "Without a U, r²SCAN can turn an insulating oxide or halide with moments into a metal.", "r²SCAN can give a metal moments that are too large, or that the real one lacks, and can choose the wrong order."], "caution": "Some of these results are doubtful; see the notes after them.", "structure": {"cell": {"a": 4.495, "c": 3.089}, "sites": [["Rh", "2a", 0, 0, 0], ["O", "4f", 0.3063, 0.3063, 0]], "relaxed_in": "r²SCAN", "starting_structure": "a measured one from the Crystallography Open Database"}, "values": {"sites": {"Rh": {"Vzz_1e21_V_per_m2": -6.59, "asymmetry": 0.1}, "O": {"Vzz_1e21_V_per_m2": -8.86, "asymmetry": 0.28, "Vzz_axis": "at right angles to c", "isotope": "17O", "quadrupole_coupling_size_MHz": 5.49, "highest_NQR_line_MHz": 1.62}}}, "ground_state": {"method": "r²SCAN", "program": "dft", "energy_above_hull_meV_per_atom": 0, "magnetic_order": "ferromagnetic", "kind_of_order_is_decided_in_this_method": false}, "notes_on_the_results": {"notes": ["By Löwdin's projections, O's p orbital along the axis of Vzz holds 1.74 electrons, and the two across it 1.55 each on average. These counts move charge from anions to cations, so they compare only between sites with like neighbours, and to about 0.03 electron. So small an imbalance says little about the gradient.", "At Rh, a coarser mesh of k-points may change the gradient by up to a quarter, or by 0.04 × 10²¹ V/m² where it is small.", "The remaining notes are on the crystal's structure and ground state.", "The magnetic order is undecided, since the lowest states are too close to rank with confidence.", "The ground state leaves out spin–orbit coupling, which is strong on Rh, and can change or remove the moments, and with them the order and any gap."]}, "run_times": {"this_property": ["r²SCAN single point with electric field gradients (6 atoms, 6,084 k-points, spin-polarised): 16 s on 16 vCPUs (AMD EPYC).", "r²SCAN single point with electric field gradients (6 atoms, 2,744 k-points, spin-polarised): 24 s on 4 vCPUs (AMD EPYC).", "r²SCAN single point (6 atoms, 1,408 k-points, spin-polarised): 29 s on 4 vCPUs (Intel Xeon).", "Together these used 7.8 vCPU-minutes."]}}